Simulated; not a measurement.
{"formula": "Na3Li3In2F12", "space_group": "Ia-3d", "property": "large polarons", "method": {"name": "r²SCAN, by Fröhlich's model and Feynman's solution of it, from the band masses, the Born charges and the vibrations at Γ", "program": "dft", "known_error": "In our tests on six simple semiconductors and halides, the electrons' coupling lay within 20% of the value that follows from measurements in five (listed by Devreese, arXiv:cond-mat/0004497) and was half of it in CuCl (whose measured phonon we took from memory), and holes, edges of d or f bands and compounds of Pb, Bi or Po weren't tested."}, "notes": ["Spin–orbit coupling is left out. Where an edge is made of the levels of In, other than s levels, it can change that carrier's mass severalfold, and the other values change with the mass.", "Masses are in electron masses, at the polar phonons' energy from each band edge, and α is the Fröhlich coupling. The model leaves out short-range forces, which can trap a carrier whatever its α.", "The remaining notes are on the crystal's structure and ground state.", "The gap of a halide in r²SCAN is typically 25 to 35% too narrow, by our tests."], "values": {"electron_frohlich_coupling": 4.65, "electron_polaron_binding_meV": 242, "electron_polaron_mass_m_e": 2.2, "hole_frohlich_coupling": 15.8, "hole_polaron_binding_meV": null, "hole_polaron_mass_m_e": null, "mean_longitudinal_polar_phonon_meV": 49}, "structure": {"cell": {"a": 12.599}, "sites": [["Na", "24c", 0.125, 0, 0.25], ["Li", "24d", 0.375, 0, 0.25], ["In", "16a", 0, 0, 0], ["F", "96h", 0.0305, 0.055, 0.6524]], "relaxed_in": "r²SCAN", "starting_structure": "a measured one from the Crystallography Open Database"}, "ground_state": {"method": "r²SCAN", "program": "dft", "energy_above_hull_meV_per_atom": 0, "magnetic_order": "none"}, "notes_on_the_results": {"notes": ["ε∞ is 1.98 and ε₀ is 5.83, and 1/ε∞ − 1/ε₀, as a mean over directions, is 0.333. The longitudinal polar modes that screen most lie between 33 and 74 meV.", "Electrons, at Γ: the conductivity mass is 0.67, and α uses ⟨√m⟩² = 0.66. Summed over the polar modes, α is 4.65, and with a mean phonon of 49 meV the length √(ħ/2mω) is 10.9 Å. The polaron is bound by 242 meV, and its mass is 2.2.", "Holes, at Γ: the conductivity mass is 9.8, and α uses ⟨√m⟩² = 7.6, over 6 bands. Summed over the polar modes, α is 15.78, and with a mean phonon of 49 meV the length √(ħ/2mω) is 3.2 Å. The polaron is bound by 1420 meV, and its mass is 9800. The bands' mixing, which is left out, would make the polaron heavier. By direction and band, the masses run from about 2.7 to 29 or more, so one mass stands for them only roughly. The polaron's binding and mass count as no value, since so strongly coupled a carrier may well trap itself and hop, which a large polaron's model doesn't describe. Many carriers would lie further from the edge than the band was followed, so the conductivity mass and the polaron's mass are rough.", "Each band within 0.12 eV of an edge is calculated out to 0.4 Å⁻¹ from it, and interpolated smoothly between the calculated directions. The conductivity mass is from the carriers' mean squared speed in those bands, by Boltzmann's weights. Their kT is set to two fifths of the phonons' energy, so that a parabolic band's current would be carried at that energy.", "For the coupling and the range of masses, a band is taken as a parabola in each direction, which understates α and the polaron's mass where it flattens further out. Where it doesn't reach the phonons' energy, the parabola is fitted where it comes nearest to that, and is rough. In the coupling, a split-off band counts by its Boltzmann factor at 300 K, or is left out if it's over 0.04 eV away and flat in some direction. A polaron's mass is the conductivity mass times the factor that Feynman's whole solution gives for the ellipsoid that best fits its band."]}, "run_times": {"this_property": ["r²SCAN DFPT Γ-point phonons, permittivity and Born charges with their ground state (80 atoms, 3×3×3 k-mesh): 81 min on 16 vCPUs (Intel Xeon).", "r²SCAN single point with band energies (80 atoms, 3×3×3 k-mesh, bands at 49 k-points): 96 s on 16 vCPUs (Intel Xeon).", "Together these used 22 vCPU-hours."]}}